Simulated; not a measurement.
{"formula": "Zr3GaCN", "space_group": "P-3m1", "property": "Bader charges", "method": {"name": "r²SCAN, with Bader's analysis of the density", "program": "our DFT code", "known_error": "In our tests on over 100 crystals, our DFT code's and VASP's mean charges of an element differed by 0.01 e in the median, and by about 0.3 e at most, in perchlorates, where our DFT code's match a calculation with all the electrons."}, "notes": ["Sites are numbered by element in the order of the structure's list, and are given only where an element's atoms differ by 0.05 e or more.", "A Bader charge is not an oxidation state: in a salt it's usually smaller, and in an alloy it also counts how the atoms share the space.", "Our own script averages the atoms' charges, and gives any maximum of the density on a bond between two like atoms of a non-metal or metalloid to those atoms.", "Electrons between the atoms, as in an electride, count as an atom's unless the density has a maximum there."], "values": {"mean_charges_e": {"Zr": 1.74, "Ga": -1.13, "C": -2.11, "N": -1.97}, "charges_of_unlike_sites_e": {"Zr1": 1.99, "Zr2": 1.91, "Zr3": 1.56, "Zr4": 1.69}, "mean_basin_volumes_Å3": {"Zr": 13.2, "Ga": 24.5, "C": 14.3, "N": 12.8}}, "structure": {"cell": {"a": 3.305, "c": 19.32}, "sites": [["Zr", "1a", 0, 0, 0], ["Zr", "1b", 0, 0, 0.5], ["Zr", "2d", "1/3", "2/3", 0.1328], ["Zr", "2d", "1/3", "2/3", 0.365], ["Ga", "2c", 0, 0, 0.247], ["C", "2d", "1/3", "2/3", 0.5735], ["N", "2d", "1/3", "2/3", 0.9327]], "relaxed_in": "r²SCAN", "starting_structure": "a calculated one from the Open Quantum Materials Database"}, "ground_state": {"method": "r²SCAN", "program": "our DFT code", "energy_above_hull_meV_per_atom": 74, "magnetic_order": "none"}, "run_times": {"this_property": ["Our DFT code, r²SCAN single point with Bader charges (12 atoms, 450 k-points): 40 s on 4 vCPUs (Intel Xeon)."]}}